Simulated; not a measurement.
{"formula": "Ca2Pt4Ge3As", "space_group": "P-4m2", "property": "optical response and colour of a metal", "method": {"name": "r²SCAN", "program": "dft", "known_error": "In our tests on 21 metals, its reflectance near 633 nm missed the measured one by 4 percentage points in the median, but by 19 to 28 in copper, TiN and AuAl₂, and in an earlier test by 38 in VN."}, "notes": ["The spectrum is that of independent particles, without local fields or spin–orbit coupling. The free electrons' damping isn't calculated, but taken as 0.1 eV. The transitions between bands are smeared by 0.1 eV, and their lifetimes, which would smooth peaks and dips, are left out.", "A reflectance is a flat surface's at normal incidence, and the colour is that of its mirror reflection in daylight. They and ε are means over polarisations. The film is free-standing and has that mean ε, and the sunlight is AM1.5G. The sphere is far smaller than the wavelength, and a value for a range is a mean over photon energy.", "The lowest plasmon is taken as the first energy at which ε₁ rises through zero with an ε₂ under 2, or under 5 if that zero is sharp. The strongest peak of energy loss can lie far higher. Over 8 eV ε₁ often grazes zero, so the plasmon can be many eV wide, and another zero could have counted. Its energy hasn't been tested against measurement."], "values": {"unscreened_plasma_energy_of_free_electrons_eV": 4.59, "least_unscreened_plasma_energy_over_polarisations_eV": 2.41, "polarisation_of_plasmon_and_onset": "across c", "lowest_plasmon_eV": 15.31, "interband_onset_eV": null, "reflectance_percent": {"450 nm": 45, "550 nm": 55, "633 nm": 64, "650 nm": 65}, "permittivity_at_633_nm": {"ε1": -8.9, "ε2": 13}, "interband_ε2": {"0.5 eV": 60, "0.75 eV": 47, "1 eV": 36, "1.25 eV": 32, "1.5 eV": 20, "2 eV": 12, "3 eV": 6.3, "5 eV": 7.0}, "plasmonic_quality_−ε1/ε2_at_633_nm": 0.68, "colour_CIELAB": {"L*": 80, "a*": 3, "b*": 11, "C*": 12}, "sunlight_absorbed_by_an_opaque_piece_percent": 37, "daylight_through_a_10_nm_film_percent": 38, "width_of_hyperbolic_range_eV": 0.0, "absorption_of_a_small_sphere_in_water_um2_per_um3": {"400 to 700 nm": 28, "700 to 1350 nm": 4.5}, "mean_interband_ε2_from_800_to_2500_nm": 38}, "structure": {"cell": {"a": 4.396, "c": 9.845}, "sites": [["Ca", "2g", 0, 0.5, 0.2532], ["Pt", "1a", 0, 0, 0], ["Pt", "1b", 0.5, 0.5, 0], ["Pt", "2g", 0, 0.5, 0.6255], ["Ge", "1c", 0.5, 0.5, 0.5], ["Ge", "2g", 0, 0.5, 0.8749], ["As", "1d", 0, 0, 0.5]], "relaxed_in": "r²SCAN", "starting_structure": "a calculated one from the Alexandria database"}, "ground_state": {"method": "r²SCAN", "program": "dft", "energy_above_hull_meV_per_atom": 51, "magnetic_order": "none"}, "notes_on_the_results": {"notes": ["The free electrons' plasma energy is 4.59 eV (5.4 across c and 2.4 along c). The plasmon is given for light polarised across c, where the crystal conducts best. That polarisation's ε₁ first rises through zero at 3.00 eV, but with an ε₂ of 6.8 that is too damped to count as a plasmon. The lowest zero that is sharp, or has little loss, is the plasmon at 15.31 eV.", "For light polarised across c, the ε₂ of the transitions between bands is already over 1 at 0.3 eV, the lowest energy that is looked at, so no onset is given. A clear window, in which it stays under 1 just above the plasmon, is looked for only where the plasmon lies under 5 eV.", "Between 0.5 and 5 eV, a small sphere of it in water absorbs with its most prominent peak at 2.92 eV, where its cross-section for each volume is 43 μm² per μm³ and ε is −2.3 + 5.9i for the polarisation that absorbs most. The sphere's plasmon needs ε₁ near −3.5 and a small ε₂.", "From 0.3 eV, the lowest energy that is looked at, to 0.99 eV, ε₁ is negative for one polarisation and positive for another, and that is the widest of several such stretches. But to count as hyperbolic it has to be larger in size than ε₂ in both, and no such range is 0.05 eV wide. Within that stretch it comes nearest at 0.68 eV, where ε is −60 + 63i across c and 27 + 47i along c."]}, "run_times": {"this_property": ["r²SCAN single point with independent-particle optics (10 atoms, 294 k-points, 147-point k-mesh for the optics, 164 bands, k·p interpolation between the k-points): 1.8 min on 4 vCPUs (AMD EPYC)."]}}